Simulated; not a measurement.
{"formula": "Co", "space_group": "Fm-3m", "property": "optical response and colour of a metal", "method": {"name": "r²SCAN", "program": "dft", "known_error": "In our tests on 21 metals, its reflectance near 633 nm missed the measured one by 4 percentage points in the median, but by 19 to 28 in copper, TiN and AuAl₂, and in an earlier test by 38 in VN."}, "notes": ["The spectrum is that of independent particles, without local fields or spin–orbit coupling. The free electrons' damping isn't calculated, but taken as 0.1 eV. The transitions between bands are smeared by 0.1 eV, and their lifetimes, which would smooth peaks and dips, are left out.", "A reflectance is a flat surface's at normal incidence, and the colour is that of its mirror reflection in daylight. They and ε are means over polarisations. The film is free-standing and has that mean ε, and the sunlight is AM1.5G. The sphere is far smaller than the wavelength, and a value for a range is a mean over photon energy. The dip is the lowest clear local minimum from 390 to 750 nm, and its place is only rough.", "These are the figures of the magnetic order that is given, and can change much with that order. The plasma energy and colour can be far off if the moments are false.", "The lowest plasmon is taken as the first energy at which ε₁ rises through zero with an ε₂ under 2, or under 5 if that zero is sharp. The strongest peak of energy loss can lie far higher. Over 8 eV ε₁ often grazes zero, so the plasmon can be many eV wide, and another zero could have counted. Its energy hasn't been tested against measurement.", "The remaining notes are on the crystal's structure and ground state.", "A real form can lie above another if it is made at high pressure or temperature. DFT can also misrank two forms, as r²SCAN puts rutile above anatase, and hcp Co above bcc.", "r²SCAN can give a metal moments that are too large, or that the real one lacks, and can choose the wrong order."], "values": {"unscreened_plasma_energy_of_free_electrons_eV": 7.97, "lowest_plasmon_eV": 12.11, "interband_onset_eV": null, "reflectance_percent": {"450 nm": 52, "550 nm": 66, "633 nm": 62, "650 nm": 63}, "permittivity_at_633_nm": {"ε1": -7.5, "ε2": 21}, "dip_in_reflectance": {"wavelength_nm": 430, "reflectance_percent": 50}, "interband_ε2": {"0.5 eV": 26, "0.75 eV": 34, "1 eV": 25, "1.25 eV": 21, "1.5 eV": 20, "2 eV": 20, "3 eV": 17, "5 eV": 3.9}, "plasmonic_quality_−ε1/ε2_at_633_nm": 0.36, "colour_CIELAB": {"L*": 84, "a*": -5, "b*": 10, "C*": 11}, "sunlight_absorbed_by_an_opaque_piece_percent": 30, "daylight_through_a_10_nm_film_percent": 21, "absorption_of_a_small_sphere_in_water_um2_per_um3": {"400 to 700 nm": 15, "700 to 1350 nm": 4.0}, "mean_interband_ε2_from_800_to_2500_nm": 26}, "measured": ["Measured on Co (P63/mmc): plasma energy 3.97 eV (Drude fit by eye to infrared optical constants)."], "structure": {"cell": {"a": 3.513}, "sites": [["Co", "4a", 0, 0, 0]], "relaxed_in": "r²SCAN", "starting_structure": "a measured one from the Crystallography Open Database"}, "ground_state": {"method": "r²SCAN", "program": "dft", "energy_above_hull_meV_per_atom": 6, "magnetic_order": "ferromagnetic"}, "notes_on_the_results": {"notes": ["With the transitions between bands, the lowest plasmon lies at 12.11 eV, where the mean ε₁ rises through zero and ε₂, with the free electrons' part, is 1.6.", "Up to 8 eV, the mean ε₂ of the transitions between bands has local peaks of 35 at 0.7 eV, 20 at 3.2 eV and 5.9 at 7.3 eV. It is already over 1 at 0.3 eV, the lowest energy that is looked at, so no onset is given. A clear window, in which it stays under 1 just above the plasmon, is looked for only where the plasmon lies under 5 eV.", "Between 0.5 and 5 eV, a small sphere of it in water absorbs with its most prominent peak at 2.76 eV, where its cross-section for each volume is 22 μm² per μm³ and ε is −2.7 + 14i. By 5 eV that cross-section has risen further, to 133. The sphere's plasmon needs ε₁ near −3.5 and a small ε₂.", "The remaining notes are on the crystal's structure and ground state.", "The crystal lies 6 meV per atom above another structure of this formula, one from the Materials Project in space group Im-3m."]}, "run_times": {"this_property": ["r²SCAN single point with independent-particle optics (1 atom, 27×27×27 k-mesh, 10 empty bands, spin-polarised): 37 s on 4 vCPUs (AMD EPYC)."]}}